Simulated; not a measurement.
{"formula": "Zn4MnS5", "space_group": "P3m1", "property": "electronic permittivity and Born charges", "method": {"name": "HSE06 perturbation theory, with the ions held, on the structure from r²SCAN, in its magnetic order and averaged over that order's domains", "program": "dft", "known_error": "In our tests of HSE06 on 15 magnetic insulators, beside four in which it gave no value or didn't finish, the electronic permittivity was typically 6% from the measured one, and no crystal's mean error was much over 10%, except in two compounds of Eu, whose values were 20 and 51% too high."}, "notes": ["The indices and the reflectance, at normal incidence, hold well below the gap and above the vibrations, and the polarisability is by Clausius and Mossotti's relation. A single permittivity is a mean over directions, and the single index and the reflectance follow from the mean electronic permittivity. The principal indices are listed lowest first, and the birefringence is their spread.", "Tensors have x along a and y in the plane of a and b, and a Born tensor is that of the atom at its site's listed position, with a row for each direction of the field. An element's sites are numbered in the structure's order.", "The structure's stability wasn't tested in HSE06.", "The remaining notes are on the crystal's structure and ground state.", "A non-collinear magnetic order, of which none was calculated, may be lower.", "r²SCAN can choose the wrong magnetic order, or give one to a crystal that really has none."], "caution": "The crystal's structure or ground state is in some doubt; see the notes after the results.", "values": {"electronic_permittivity": 5.11, "refractive_index": 2.26, "principal_refractive_indices": [2.254, 2.254, 2.27], "birefringence": 0.016, "reflectance_below_the_gap": 0.149, "electronic_polarisability_Å3_per_formula_unit": 27.5, "electronic_permittivity_tensor": [[5.08, 0, 0], [0, 5.08, 0], [0, 0, 5.15]], "born_charges_e": [{"site": "Zn1", "mean": 2.01, "tensor": [[1.98, 0, 0], [0, 1.98, 0], [0, 0, 2.06]]}, {"site": "Zn2", "mean": 2.0, "tensor": [[1.97, 0, 0], [0, 1.97, 0], [0, 0, 2.05]]}, {"site": "Zn3", "mean": 2.0, "tensor": [[1.97, 0, 0], [0, 1.97, 0], [0, 0, 2.05]]}, {"site": "Zn4", "mean": 2.01, "tensor": [[1.99, 0, 0], [0, 1.99, 0], [0, 0, 2.06]]}, {"site": "Zn5", "mean": 2.02, "tensor": [[2.0, 0, 0], [0, 2.0, 0], [0, 0, 2.07]]}, {"site": "Zn6", "mean": 1.99, "tensor": [[1.97, 0, 0], [0, 1.97, 0], [0, 0, 2.04]]}, {"site": "Zn7", "mean": 2.0, "tensor": [[1.97, 0, 0], [0, 1.97, 0], [0, 0, 2.05]]}, {"site": "Zn8", "mean": 1.99, "tensor": [[1.97, 0, 0], [0, 1.97, 0], [0, 0, 2.04]]}, {"site": "Mn1", "mean": 1.86, "tensor": [[1.82, 0, 0], [0, 1.82, 0], [0, 0, 1.95]]}, {"site": "Mn2", "mean": 1.86, "tensor": [[1.82, 0, 0], [0, 1.82, 0], [0, 0, 1.95]]}, {"site": "S1", "mean": -1.99, "tensor": [[-1.97, 0, 0], [0, -1.97, 0], [0, 0, -2.04]]}, {"site": "S2", "mean": -2.0, "tensor": [[-1.97, 0, 0], [0, -1.97, 0], [0, 0, -2.05]]}, {"site": "S3", "mean": -2.0, "tensor": [[-1.97, 0, 0], [0, -1.97, 0], [0, 0, -2.05]]}, {"site": "S4", "mean": -1.9, "tensor": [[-1.85, 0, 0], [0, -1.85, 0], [0, 0, -2.01]]}, {"site": "S5", "mean": -1.9, "tensor": [[-1.84, 0, 0], [0, -1.84, 0], [0, 0, -2.01]]}, {"site": "S6", "mean": -2.0, "tensor": [[-1.97, 0, 0], [0, -1.97, 0], [0, 0, -2.05]]}, {"site": "S7", "mean": -2.0, "tensor": [[-1.97, 0, 0], [0, -1.97, 0], [0, 0, -2.05]]}, {"site": "S8", "mean": -1.99, "tensor": [[-1.97, 0, 0], [0, -1.97, 0], [0, 0, -2.03]]}, {"site": "S9", "mean": -1.98, "tensor": [[-1.97, 0, 0], [0, -1.97, 0], [0, 0, -2.01]]}, {"site": "S10", "mean": -1.99, "tensor": [[-1.97, 0, 0], [0, -1.97, 0], [0, 0, -2.03]]}]}, "structure": {"cell": {"a": 3.822, "c": 31.553}, "sites": [["Zn", "1a", 0, 0, 0], ["Zn", "1a", 0, 0, 0.1974], ["Zn", "1a", 0, 0, 0.3948], ["Zn", "1a", 0, 0, 0.5922], ["Zn", "1a", 0, 0, 0.7961], ["Zn", "1b", "1/3", "2/3", 0.0987], ["Zn", "1b", "1/3", "2/3", 0.2961], ["Zn", "1b", "1/3", "2/3", 0.4936], ["Mn", "1b", "1/3", "2/3", 0.6946], ["Mn", "1b", "1/3", "2/3", 0.8984], ["S", "1a", 0, 0, 0.0741], ["S", "1a", 0, 0, 0.2715], ["S", "1a", 0, 0, 0.469], ["S", "1a", 0, 0, 0.6663], ["S", "1a", 0, 0, 0.8702], ["S", "1b", "1/3", "2/3", 0.1728], ["S", "1b", "1/3", "2/3", 0.3702], ["S", "1b", "1/3", "2/3", 0.5677], ["S", "1b", "1/3", "2/3", 0.7711], ["S", "1b", "1/3", "2/3", 0.975]], "relaxed_in": "r²SCAN", "starting_structure": "a calculated one from the Materials Project"}, "ground_state": {"method": "r²SCAN", "program": "dft", "energy_above_hull_meV_per_atom": 9, "magnetic_order": "antiferromagnetic"}, "notes_on_the_results": {"notes": ["The remaining notes are on the crystal's structure and ground state.", "In its magnetic order, a distortion strains the crystal by up to 0.2% and shifts atoms by up to 0.02 Å, which is averaged out in the structure that is given.", "Without a U, the gap in r²SCAN of a compound with moments on an open d shell can be several times too narrow."]}, "run_times": {"this_property": ["HSE06 single point (40 atoms, 15 k-points, spin-polarised): 1.9 min on 16 vCPUs (AMD EPYC).", "HSE06 DFPT permittivity and Born charges with their ground state (40 atoms, 15 k-points, further k-points of its own for the field's response, spin-polarised): 80 min on 32 vCPUs (AMD EPYC).", "Together these used 43 vCPU-hours."]}}